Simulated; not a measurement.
{"formula": "Ca3Ga4O9", "space_group": "Cmm2", "property": "vacancy", "of": {"defect": "Ga vacancy", "site": ["Ga", "8f", 0.1088, 0.0941, 0.5148], "charge": 0}, "method": {"name": "r²SCAN supercell, relaxed in a fixed cell", "program": "dft", "known_error": "In 25 pure metals the vacancy's energy was 0.3 eV from the measured one on average and up to 1.1 eV off, and five vacancies other than O's in compounds with a gap were 0.2 to 1.1 eV too low; no alloy or metallic compound was checked, and of magnetic compounds only two oxides, whose O vacancies were 0.3 and 0.9 eV too high."}, "notes": ["It is in a supercell of 96 atoms that repeats every 10.6 Å.", "In the compound the chemical potential of Ga is at most its element's, and wherever it is lower, the vacancy costs less by as much.", "Only the neutral defect was calculated, though in a crystal with a gap a charged one may cost less.", "An element's sites are numbered in the order in which the structure lists them.", "The remaining notes are on the crystal's structure and ground state.", "The gap in r²SCAN is typically 20 to 30% too narrow, by our tests."], "caution": "Some of these results are doubtful; see the notes after them.", "values": {"formation_energy_with_its_atom_put_in_its_element_eV": 7.58, "the_same_with_no_atom_moved_eV": 9.79, "element_as": "α-Ga (space group Cmce)", "change_of_net_moment_muB": 1.0}, "structure": {"cell": {"a": 14.346, "b": 16.776, "c": 5.309}, "sites": [["Ca", "2a", 0, 0, 0], ["Ca", "4d", 0.2401, 0, 0.0519], ["Ca", "4e", 0, 0.4022, 0.0957], ["Ca", "8f", 0.1295, 0.2097, 0.0381], ["Ga", "4d", 0.3878, 0, 0.6121], ["Ga", "4e", 0, 0.2624, 0.532], ["Ga", "8f", 0.1088, 0.0941, 0.5148], ["Ga", "8f", 0.2005, 0.3346, 0.5649], ["O", "2b", 0, 0.5, 0.7802], ["O", "4c", 0.25, 0.25, 0.761], ["O", "4d", 0.1021, 0, 0.343], ["O", "4d", 0.3914, 0, 0.2728], ["O", "4e", 0, 0.1543, 0.4038], ["O", "4e", 0, 0.2718, 0.869], ["O", "8f", 0.1006, 0.3048, 0.3645], ["O", "8f", 0.1133, 0.0899, 0.8505], ["O", "8f", 0.1697, 0.4149, 0.7782], ["O", "8f", 0.207, 0.1393, 0.3412]], "relaxed_in": "r²SCAN", "starting_structure": "a measured one from the Crystallography Open Database"}, "ground_state": {"method": "r²SCAN", "program": "dft", "energy_above_hull_meV_per_atom": 0, "magnetic_order": "none"}, "notes_on_the_results": {"notes": ["Those differ slightly, which adds to the error of any difference between the runs, and can by itself fail a check.", "Of the sites that DFT relaxed, the cheapest is Ga3.", "Relaxing moves the nearest atoms: 4 O by between 0.78 Å inwards and 0.66 Å outwards. The distances that shorten by 0.4 Å or more, to under 3.6 Å, are 2 Ca–O from 2.84 to 2.40 Å, 1 O–O from 3.09 to 1.33 Å, 1 Ca–Ga from 3.98 to 3.54 Å, 1 Ca–O from 3.81 to 2.94 Å, 1 Ca–O from 3.78 to 3.31 Å, 1 Ga–O from 3.57 to 2.74 Å and 6 more, which may include new bonds.", "The crystal's gap in r²SCAN is 3.37 eV, and the vacancy leaves 1.0 empty states in it, about 1.5 eV above the valence band. Its filled levels lie up to about 0.2 eV above the valence band.", "Many real oxides, nitrides and halides trap a hole on one or two anions beside a cation's vacancy, and a functional without exact exchange tends to spread it. So such a vacancy's empty levels may lie much deeper in the gap, and nothing here shows that it is a shallow acceptor.", "A learned potential (PET-OMat) gave DFT its first guesses. It also pushed the atoms around this vacancy to look for other minima, and found six low ones, of which DFT took the three lowest. One of those led DFT to the form that counts. Such a search can miss a still lower one. 23 further starting structures for DFT, on three of the sites, had a new bond between two of the vacancy's anions, or one anion moved into the empty site. Those gave no clearly lower form. Also relaxed: Ga3 from another pushed guess, 0.37 eV higher (its largest move is O's 1.21 Å, its shortest new contact is O–O at 1.32 Å and its highest filled level lies about 0.5 eV above the valence band); Ga3 from another pushed guess, 0.54 eV higher (its largest move is Ga's 1.60 Å and its shortest new contact is O–O at 1.53 Å); Ga2 from a pushed guess, 0.65 eV higher (its largest move is O's 1.69 Å and its shortest new contact is O–O at 1.33 Å); Ga4 from a pushed guess, 0.86 eV higher; Ga3 from a starting structure with bonded anions, 0.86 eV higher; Ga3 from a starting structure with bonded anions, 1.20 eV higher; Ga4 from a starting structure with an anion in the empty site, 1.20 eV higher; Ga4 from a starting structure with bonded anions, 1.24 eV higher; Ga3 from the undistorted crystal, 1.29 eV higher; Ga2 from the undistorted crystal, 1.63 eV higher; Ga4 from a starting structure with bonded anions, 1.84 eV higher; Ga4 from a starting structure with bonded anions, 1.90 eV higher; and 8 more. A further site was relaxed only with that potential, which can't rule out Ga1."]}, "run_times": {"this_property": ["The learned potential PET-OMat, relaxations of a supercell with a vacancy (95 atoms, 4 defect positions): 2.5 min on 16 vCPUs (Intel Xeon).", "r²SCAN relaxation in a fixed cell, 63 runs (8 k-points): from 26 s (96 atoms, 5 steps) to 8.1 min (95 atoms, spin-polarised, 14 steps) on 16 vCPUs, summing to 2.9 h.", "r²SCAN single point, 62 runs: from 21 s (48 atoms, 32 k-points) to 3.6 min (95 atoms, 16 k-points, spin-polarised) on 16 vCPUs, summing to 95 min.", "r²SCAN single point (48 atoms, 16 k-points): 59 s on 4 vCPUs (Intel Xeon).", "r²SCAN single point (95 atoms, 8 k-points, spin-polarised): 4.9 min on 16 vCPUs (Intel Xeon).", "Together these used 74 vCPU-hours.", "Its runs, timed or not, include those on the perfect crystal, but not any shared ones behind its element's energy."]}}